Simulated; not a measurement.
{"formula": "FeCoIrZn", "space_group": "F-43m", "property": "orbital make-up of the electronic states", "method": {"name": "r²SCAN, with Löwdin's projections of the states", "program": "our DFT code", "known_error": "In our tests on 61 crystals, our DFT code and VASP agreed within 0.05 eV on a centre and 1 point on a share nine times in ten, but another choice of orbitals often changes a share by 10 to 60% of itself, and typically moves a centre by 0.1 eV, or by 0.3 for an early metal's d and 0.7 for a metal's p."}, "notes": ["Our DFT code projects the states on free atoms' orbitals, made orthogonal by Löwdin's method, and our own script averages over energy, so counts and shares are approximate.", "A shell's centre is the mean energy of the middle 80% of its filled states, over all its element's atoms, and its marks are the means around their 10% and 90% points. Its count includes its share of the bonds, so a formally empty shell has one too.", "In our tests against measurement (in arXiv:1505.05245 and arXiv:2007.11150), r²SCAN put the d states of Zn and Cd 1.6 to 3.2 eV too high.", "Energies are from the Fermi level, and states are counted down to −12 eV, or −17 for Zn 3d. A shell may have gaps between its marks, so its centre is a mean and needn't be a level. Weight in a distant band can pull a mark far out, and the centre too.", "Densities of states are of both spins, and are converged to about 5%, except beside narrow peaks and in dips. Those at the Fermi level are averaged over about 0.1 eV, so beside a steep edge they take in its tail.", "The rest of the states lies in shells that aren't named, such as most elements' outer s, or in no orbital, as between the atoms. Most metals' empty p shells aren't projected on, so their neighbours' counts and shares take in part of that weight.", "These states are calculated without spin–orbit coupling, which would split Ir 5d.", "The remaining notes are on the crystal's structure and ground state.", "r²SCAN puts the magnetic metals Cr, Fe and Co too low in energy beside many of their compounds, so one that has been made can seem unstable, most of all where that element is among its competing phases.", "r²SCAN can give a metal moments that are too large, or that the real one lacks, and can choose the wrong order."], "structure": {"cell": {"a": 5.865}, "sites": [["Fe", "4a", 0, 0, 0], ["Co", "4c", 0.25, 0.25, 0.25], ["Ir", "4d", 0.75, 0.75, 0.75], ["Zn", "4b", 0.5, 0.5, 0.5]], "relaxed_in": "r²SCAN", "starting_structure": "a calculated one from the Open Quantum Materials Database"}, "values": {"filled_shells": {"Fe 3d": {"electrons_per_atom": 6.6, "centre_eV": -3.16, "lower_mark_eV": -5.0, "upper_mark_eV": -1.0}, "Co 3d": {"electrons_per_atom": 7.9, "centre_eV": -2.01, "lower_mark_eV": -4.1, "upper_mark_eV": -0.5}, "Ir 5d": {"electrons_per_atom": 8.4, "centre_eV": -2.85, "lower_mark_eV": -5.6, "upper_mark_eV": -0.8}, "Zn 3d": {"electrons_per_atom": 9.9, "centre_eV": -7.12, "lower_mark_eV": -7.4, "upper_mark_eV": -6.0}}, "states_at_the_fermi_level_per_eV_per_atom": 0.59, "mean_states_per_eV_per_atom_in_ranges_from_the_fermi_level": {"−1.5 to 0 eV": 1.14, "−0.3 to 0 eV": 0.7, "0 to 0.3 eV": 0.4, "0 to 1.5 eV": 0.41}, "shares_at_the_fermi_level_percent": {"Co 3d": 55, "Ir 5d": 22, "Fe 3d": 8, "Zn 3d": 1, "the rest": 13}, "states_at_the_fermi_level_per_eV_per_atom_of_its_element": {"Fe 3d": 0.2, "Co 3d": 1.32, "Ir 5d": 0.51, "Zn 3d": 0.032}}, "ground_state": {"method": "r²SCAN", "program": "our DFT code", "energy_above_hull_meV_per_atom": 54, "magnetic_order": "ferromagnetic"}, "notes_on_the_results": {"notes": ["Within 1.5 eV of the Fermi level the density of states, per eV and atom and averaged over about 0.1 eV, is highest (1.88) at −0.80 eV. It stays above half of that from −1.83 to −0.53 eV, which reaches beyond those 1.5 eV. Within 1.5 eV of the Fermi level it is lowest (0.14) at +0.90 eV."]}, "run_times": {"this_property": ["Our DFT code, r²SCAN single point with density of states (4 atoms, 11×11×11 k-mesh, 19×19×19 k-mesh for the density of states, spin-polarised): 43 s on 4 vCPUs (AMD EPYC)."]}}